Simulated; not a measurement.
{"formula": "Na4CaGe2Se6", "space_group": "C2", "property": "spin–orbit splittings at the band edges", "method": {"name": "r²SCAN with spin–orbit coupling", "program": "dft", "known_error": "In our tests on 11 semiconductors with no atom heavier than tellurium, r²SCAN's split-off energies were typically 5% under the measured ones (in Carrier and Wei, arXiv:cond-mat/0403409), while its gaps are usually too narrow, and its spin splittings have had only one test against measurement (Sakano et al., arXiv:1205.3005)."}, "notes": ["The bands, and so the gap, were made self-consistent with spin–orbit coupling, with no atom moved.", "Coordinates of k are in the reciprocal axes of the conventional cell.", "The remaining notes are on the crystal's structure and ground state.", "The gap in r²SCAN+rVV10 is typically 20 to 30% too narrow, by our tests."], "values": {"r²SCAN_gap_without_the_coupling_eV": 2.31, "r²SCAN_gap_with_the_coupling_eV": 2.28, "valence_top_at": "near k = (0.27, 0.02, 0.25)", "conduction_bottom_at": "near k = (0.17, 0, 0.37)", "valence_spin_splitting_meV": 23, "conduction_spin_splitting_meV": 5}, "structure": {"cell": {"a": 7.855, "b": 12.188, "c": 7.057, "beta": 107.03}, "sites": [["Na", "2a", 0, 0, 0], ["Na", "2a", 0, 0.3086, 0], ["Na", "2a", 0, 0.6644, 0], ["Na", "2b", 0, 0.8403, 0.5], ["Ca", "2b", 0, 0.482, 0.5], ["Ge", "4c", 0.161, 0.1582, 0.5586], ["Se", "4c", 0.2401, 0.6554, 0.7261], ["Se", "4c", 0.2413, 0.5004, 0.2453], ["Se", "4c", 0.245, 0.3198, 0.75]], "relaxed_in": "r²SCAN+rVV10", "starting_structure": "a guess, made by putting other elements into another crystal's structure, and relaxing or resizing it with learned potentials"}, "ground_state": {"method": "r²SCAN+rVV10", "program": "dft", "energy_above_hull_meV_per_atom": 0, "magnetic_order": "none"}, "notes_on_the_results": {"notes": ["Without the coupling, neither edge is a threefold level that lies clear of the other bands, so no split-off energy is given.", "Spins at the valence edge: the band's two branches lie 23 meV apart. The edge is a valley away from the k-points at which time reversal makes them meet, so it has no linear coefficient. Of such points the band comes nearest to the edge at Γ, 81 meV lower, near which its branches part by 2αk, with α of 0.23 eV Å roughly along [1 0 3] and next to nothing across it.", "Spins at the conduction edge: the band's two branches lie 4.7 meV apart. The edge lies 0.153 Å⁻¹ from the zone-boundary point k = (0, 0, 0.5), where time reversal makes them meet, and 9.0 meV lower than the band there. That is more than the splitting, so the edge has been moved by something else, and no linear coefficient describes it."]}, "run_times": {"this_property": ["r²SCAN single point (13 atoms, 30 k-points): 20 s on 4 vCPUs (Intel Xeon).", "r²SCAN single point (13 atoms, 150 k-points): 10 s on 16 vCPUs (AMD EPYC).", "r²SCAN single point with band energies (13 atoms, 30 k-points, bands at 77 k-points): 13 s on 16 vCPUs (AMD EPYC).", "r²SCAN single point with band energies, 2 runs (13 atoms, 30 k-points): 27 s (bands at 10 k-points) and 29 s (bands at 18 k-points) on 4 vCPUs (Intel Xeon).", "r²SCAN+SOC single point with band energies (13 atoms, 30 k-points, with a search for the band edges over many further k-points): 2.7 min on 16 vCPUs (Intel Xeon).", "Together these used 54 vCPU-minutes."]}}